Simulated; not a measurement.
{"step": "Si–H + H on an anion → bare Si + H₂, in a cell of charge +1", "site": "a dangling bond on Si, backed by two Si and one Ge", "place": "0.4 Å into the Si₀.₇₅Ge₀.₂₅ from interface 1, the upper (001) face of Si₀.₇₅Ge₀.₂₅ under SiO₂", "stack": "HfO₂/SiO₂ on Si₀.₇₅Ge₀.₂₅(001)", "series": ["H that takes the H off one passivated site (at H104, a dangling bond on Si, backed by two Si and one Ge) in a stack of HfO₂/SiO₂ on Si₀.₇₅Ge₀.₂₅(001), by that H", "the step X–H + H on an anion → bare X + H₂, in a cell of charge +1 (X is the site's own atom), at the dangling bonds in a stack of HfO₂/SiO₂ on Si₀.₇₅Ge₀.₂₅(001)", "X–H + H on an anion → bare X + H₂, in a cell of charge +1 (X is the site's own atom), at the dangling bond that H104 leaves in a stack of HfO₂/SiO₂ on Si(001), and in stacks of the same bonding, by the channel's share of Ge"], "model": "The clean cell has 289 atoms and is 10.9 × 10.9 Å in the plane. It repeats 16 Å of Si₀.₇₅Ge₀.₂₅, 6 Å of amorphous SiO₂, 10 Å of amorphous HfO₂ and 6 Å of amorphous SiO₂, with no vacuum. The cell is a periodic stack of 16 Å of Si₀.₇₅Ge₀.₂₅(001), at Si's r²SCAN lattice in the plane, and 10 Å of amorphous HfO₂, of about 9.5 g/cm³, with 6 Å of amorphous SiO₂ between them on each side. The alloy is ordered, and its outermost plane on each face is all Si. The channel's two faces have 24 Si–O and 4 Si–H bonds, and 2 Si–Si between their own atoms. The film has just enough oxygen to close every shell. The learned potentials NEP89 and PET-MAD melted the film and cooled it over about 160 ps, with restraints that kept the faces' chosen bonds, the layers and a small dipole, and kept it from crystallising. It was chosen from several such quenches for a clean gap and a weak field in the channel, in r²SCAN, as HfO₂/SiO₂ on Si(001), whose elements were then changed. r²SCAN made and undid 12 defects in it, to let it settle, and relaxed its atoms and its period. A real interface has many local structures, and this is only one model.", "method": "Plane-wave PAW DFT in our DFT code, with waves that fade out about a cutoff of 510 eV and end at 561, the one k-point (¼, ¼, ¼) and 0.01 eV of Gaussian smearing. A model of springs sketched routes for this step, with its possible partners and the sides from which they meet. A learned potential followed those, and proposed 4 routes. The meta-GGA r²SCAN took a single point at each one's top, and relaxed the ends of each, with all atoms free in a fixed lattice. It ran a climbing-image nudged elastic band of five inner images on 2 of them, and the one with about the lowest top is given, with a preference for the named bonds and for low ends. The screened hybrid HSE06 then relaxed that route's ends and band again. The values in the double range-separated hybrid HISS are single points on HSE06's structures. A charge's periodic images are removed by this study's own solution of Komsa and Pasquarello's model for layered dielectrics. A band edge is the bulk's in the same functional, lined up by the potential in its layer. Every functional's start, top and end were solved with a search for lower electronic states. This is one step at one site of one model, and another mechanism can be lower. The energies have no vibrations, tunnelling or temperature.", "known_errors": "Against 10 measured activation energies of H₂'s reaction with dangling bonds and of the H's loss, with zero-point terms, HSE06 was 0.35 eV off on average (16% of their size). That missed our marks, but beat predicting no change between like cases. The others' mean misses were: HISS 0.36 eV (17%), r²SCAN 0.39 eV (18%). At the Si and Ge of a channel, its barriers counted from H₂ in the gas were on average 0.33 eV too low (21%), and its energies to free an H atom 0.48 eV too high (18%). Some of the measured barriers count from H₂ dissolved in the oxide, which could move that first error by 0.1 eV (6%) either way. Those are all in Si, SiGe, SiC or SiO₂, and no other material's, passivant's or step's energy was checked. This stack's HSE06 barrier for holes from amorphous HfO₂ into amorphous SiO₂, as a mean over its interfaces, is 0.54 eV (53%) under the median of 2 laboratories' measurements. In 162 cases drawn at random, a wider search from another seed found a top over 0.1 eV lower in r²SCAN for 11, by up to 1.05 eV (65% of its barrier). In 124 cases, VASP's r²SCAN barrier on the same structures differed by 0.01 eV on average (0.9%). A site alone was relaxed once from the clean stack's structure, with no search for lower forms. ", "notes": ["In r²SCAN another route's start, with the reactants placed otherwise, lies 0.18 eV under this one's, so the barrier from there is that much higher."], "conventions": "The reaction energy is the end's less the start's. Each is this route's own local minimum, with the reactants or the products side by side, and their lowest form can lie well under it. Atoms keep their numbers in the clean stack, but for added ones and the site's own H, which follow those, and z runs across the layers. Each near atom is given in one periodic image, so a bond may cross the cell's edge. An IAO charge is an atom's charge in our DFT code's intrinsic atomic orbitals. This thin cell's gap is wider than the bulk's, so it can hold a carrier on atoms that it would leave in a thick layer.", "bonds_in_HSE06": {"broken": ["Si93–H290", "O103–H291"], "formed": ["H290–H291"]}, "barrier_eV": {"HSE06": 1.15, "HISS": 1.27, "r²SCAN": 1.05}, "reverse_barrier_eV": {"HSE06": 0.85, "HISS": 0.88, "r²SCAN": 0.95}, "reaction_energy_eV": {"HSE06": 0.3, "HISS": 0.4, "r²SCAN": 0.1}, "eV over the neutral dangling bond alone, H₂ in the gas and a hole at the valence edge of Si₀.₇₅Ge₀.₂₅": {"start": {"HSE06": -0.25, "HISS": -0.42, "r²SCAN": 0.12}, "top": {"HSE06": 0.9, "HISS": 0.85, "r²SCAN": 1.18}, "end": {"HSE06": 0.05, "HISS": -0.02, "r²SCAN": 0.22}}, "agreement_of_the_functionals": {"spread_of_the_barrier": "0.22 eV, or 19% of HSE06's barrier", "all_give_the_reaction_energy_one_sign": true}, "paths": {"HSE06": {"distance_along_it_angstrom": [0.0, 1.01, 2.06, 2.95, 3.9, 4.77, 5.52], "uncorrected_energy_eV": [0.0, 0.05, 0.21, 1.18, 0.54, 0.41, 0.39], "lengths_angstrom": {"Si93–H290": [1.49, 1.49, 1.51, 1.74, 2.37, 2.84, 2.86], "O103–H291": [0.97, 0.97, 0.97, 1.38, 2.29, 2.82, 3.44], "H290–H291": [3.93, 3.03, 2.06, 0.96, 0.75, 0.75, 0.75]}}, "r²SCAN": {"distance_along_it_angstrom": [0.0, 1.09, 2.15, 2.99, 3.88, 4.83, 5.68], "uncorrected_energy_eV": [0.0, 0.05, 0.23, 1.09, 0.44, 0.25, 0.22], "lengths_angstrom": {"Si93–H290": [1.49, 1.49, 1.5, 1.74, 2.36, 2.86, 3.03], "O103–H291": [0.97, 0.97, 0.98, 1.37, 2.23, 2.84, 3.55], "H290–H291": [3.99, 3.02, 2.02, 0.97, 0.75, 0.74, 0.75]}}}, "hydrogen's_vibrations_in_r²SCAN": {"moving_atoms_with_all_others_held": ["H290", "H291"], "harmonic_modes_per_cm": {"start": [220, 581, 599, 1086, 2135, 3609], "top": ["939i", 460, 961, 1133, 1434, 1645], "end": [104, 169, 207, 224, 279, 4358]}, "zero_point_energy_to_add_eV": {"barrier": {"H": -0.161, "D": -0.114}, "reverse_barrier": {"H": 0.018, "D": 0.013}, "reaction_energy": {"H": -0.179, "D": -0.127}}}, "rates": {"about": "Estimates as (kT/h) exp(−barrier/kT), with any zero-point term above, and with no entropy or tunnelling. They are for atoms that already lie as at that end, so the supply of a reactant isn't in them. A barrier under 0.15 eV has none, nor has a path with no top between its ends, or an end that is held or that lies over a dip. The isotope ratio is from the harmonic partition functions of the modes above. An error of 0.1 eV is a factor of 18 at 125 °C, and of 6 at 400 °C.", "forward at 125 °C": {"log10_per_second": {"HSE06": 0.4, "HISS": -1.1, "r²SCAN": 1.7}, "spread_in_decades": 2.8, "rate_over_that_with_D_for_every_moving_H": 5.1}, "forward at 400 °C": {"log10_per_second": {"HSE06": 5.7, "HISS": 4.8, "r²SCAN": 6.5}, "spread_in_decades": 1.7, "rate_over_that_with_D_for_every_moving_H": 2.8}, "reverse at 125 °C": {"log10_per_second": {"HSE06": 1.9, "HISS": 1.6, "r²SCAN": 0.7}, "spread_in_decades": 1.2, "rate_over_that_with_D_for_every_moving_H": 2.3}, "reverse at 400 °C": {"log10_per_second": {"HSE06": 6.6, "HISS": 6.4, "r²SCAN": 5.9}, "spread_in_decades": 0.7, "rate_over_that_with_D_for_every_moving_H": 2.2}}, "electrons_in_HSE06": {"gap of Si₀.₇₅Ge₀.₂₅, eV": 0.91, "start": {"iao_charges": {"H290": -0.05, "H291": 0.45, "Si93": 0.12, "O103": -0.74}}, "top": {"iao_charges": {"H290": -0.07, "H291": 0.26, "Si93": 0.2, "O103": -0.81}, "localised orbitals over the valence edge of Si₀.₇₅Ge₀.₂₅": [{"eV": 1.02, "spin": "both", "filling": 0.0, "largest_shares": {"Si93": 0.16, "H290": 0.05, "H291": 0.05, "Si82": 0.04}}]}, "end": {"iao_charges": {"H290": 0.02, "H291": 0.0, "Si93": 0.18, "O103": -0.89}, "localised orbitals over the valence edge of Si₀.₇₅Ge₀.₂₅": [{"eV": 0.38, "spin": "both", "filling": 0.0, "largest_shares": {"Si93": 0.3, "Si71": 0.09, "Ge79": 0.06, "Ge87": 0.05}}]}}, "ends_in_HSE06": {"start": [{"atom": "H290", "bonds_angstrom": {"Si93": 1.49}}, {"atom": "H291", "bonds_angstrom": {"O103": 0.966}}, {"atom": "Si93", "bonds_angstrom": {"H290": 1.49, "Si82": 2.36, "Ge87": 2.411, "Si92": 2.419}, "bond_angles_degrees": [103.1, 106.7, 108.8, 109.2, 113.3, 114.9]}, {"atom": "O103", "bonds_angstrom": {"H291": 0.966, "Si275": 1.772, "Si92": 1.919}, "bond_angles_degrees": [111.8, 112.1, 136.1]}], "end": [{"atom": "H290", "bonds_angstrom": {"H291": 0.749}}, {"atom": "H291", "bonds_angstrom": {"H290": 0.749}}, {"atom": "Si93", "bonds_angstrom": {"Ge87": 2.338, "Si82": 2.338, "Si92": 2.426}, "bond_angles_degrees": [111.2, 116.9, 125.0]}, {"atom": "O103", "bonds_angstrom": {"Si275": 1.646, "Si92": 1.648}, "bond_angles_degrees": [143.2]}]}, "near_atoms_in_HSE06_angstrom": {"start": {"H291": [-1.02, -2.08, 0.37], "H290": [1.46, 0.93, -0.14], "O103": [-1.33, -1.3, -0.11], "Si93": [1.3, 0.58, -1.58], "Si92": [-0.44, -1.08, -1.8], "Si275": [-2.6, -0.44, 0.78], "O214": [-1.81, 0.42, 1.85], "O100": [-3.46, 0.36, -0.3], "O120": [-1.11, 2.94, 1.8], "Si254": [-1.72, 1.8, 2.75], "Si82": [0.5, 2.37, -2.9], "Si89": [-3.23, 1.22, -1.71], "Si83": [-2.16, -0.27, -3.12], "O205": [-3.47, -1.61, 1.43], "Si90": [-1.14, 3.53, -1.73], "Si84": [0.49, -3.0, -2.84], "Ge87": [3.27, -0.35, -2.62], "O201": [2.86, 0.22, 3.17], "O101": [-0.73, 4.32, -0.38], "O106": [1.31, -4.42, -0.08], "Ge74": [-0.81, 1.13, -4.47], "Ge79": [1.92, -1.66, -4.24], "O289": [3.63, 2.55, 2.17], "H102": [-3.0, -4.05, -0.63], "Si138": [3.73, 1.58, 3.45], "O105": [4.39, 3.2, -0.3]}, "top, those over 0.1 Å from the start": {"H291": [0.0, 0.0, 0.0], "H290": [0.78, 0.56, -0.11], "O103": [-1.06, -0.87, -0.15], "Si93": [1.14, 0.4, -1.8], "Si92": [-0.6, -1.2, -1.81], "Si275": [-2.47, -0.43, 0.73], "O205": [-3.31, -1.69, 1.27]}, "end, those over 0.1 Å from the start": {"H291": [0.92, 1.35, 0.56], "H290": [1.61, 1.09, 0.67], "O103": [-1.28, -1.18, -0.16], "Si93": [1.25, 0.32, -2.06], "Si92": [-0.59, -1.2, -1.65], "Si275": [-2.5, -0.51, 0.72], "Si82": [0.5, 2.33, -3.0], "Ge87": [3.44, -0.32, -2.57], "Ge74": [-0.92, 1.15, -4.52], "Ge79": [1.79, -1.57, -4.15]}}, "other_routes_in_r²SCAN": ["Its top lies 0.03 eV over the given one's."], "run_times": ["r²SCAN relaxation in our DFT code (289 atoms): 197 s on 16 vCPUs (AMD EPYC).", "r²SCAN single point with a search for lower states in our DFT code, 2 runs (288 to 289 atoms): 242 to 292 s each on 32 vCPUs (AMD EPYC).", "sketches of the reaction's routes from a model of springs: 4 s on 2 vCPUs (AMD EPYC).", "searches for saddles and their ends with a learned potential, and not DFT (290 atoms): 33 s on one shared H100.", "r²SCAN single point in our DFT code, 4 runs (290 atoms): 91 to 206 s each on 16 vCPUs (AMD EPYC, AMD EPYC 9755, Intel Xeon).", "r²SCAN relaxation of a reaction's end in our DFT code, 8 runs (290 atoms): 265 to 785 s each on 16 vCPUs (AMD EPYC, AMD EPYC 9755, Intel Xeon).", "r²SCAN elastic band in our DFT code, 2 runs (290 atoms): 1,218 to 3,186 s each on 32 vCPUs (Intel Xeon).", "r²SCAN single point with a search for lower states in our DFT code, 3 runs (290 atoms): 21 to 37 s each on one H100.", "r²SCAN relaxation of a reaction's end in our DFT code (288 atoms): 246 s on 32 vCPUs (AMD EPYC).", "HSE06 relaxation in our DFT code (289 atoms): 642 s on 32 vCPUs (AMD EPYC).", "HSE06 single point with a search for lower states in our DFT code, 2 runs (288 to 289 atoms): 65 to 87 s each on one H200.", "HSE06 relaxation of a reaction's end in our DFT code, 2 runs (290 atoms): 21 to 33 s each on one H100.", "HSE06 elastic band in our DFT code (290 atoms): 242 s on one H100.", "HSE06 single point with a search for lower states in our DFT code, 3 runs (290 atoms): 81 to 90 s each on one H100.", "HSE06 relaxation of a reaction's end in our DFT code (288 atoms): 34 s on one H200.", "HISS single point with a search for lower states in our DFT code, 4 runs (289 to 290 atoms): 98 to 115 s each on one H100.", "HISS single point with a search for lower states in our DFT code (288 atoms): 100 s on one H200.", "r²SCAN displacements of hydrogen in our DFT code, 3 runs (290 atoms): 1,370 to 1,670 s each on 16 vCPUs (Intel Xeon)."]}